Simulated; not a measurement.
{"formula": "CoAsS", "space_group": "Pca2_1", "property": "phonon spectrum", "method": {"name": "harmonic phonons by finite displacements in r²SCAN", "program": "The DFT code for the forces and phonopy 4.13 for the interpolation, with our own scripts for the force constants and sums", "known_error": "In our tests of r²SCAN on insulators without moments, the highest optical frequency at Γ, without any longitudinal shift, was typically 1.3% from the measured one (91 crystals) and the entropy at 298 K 1.2% (62), with nine in ten within about 6 and 4%, but one soft polar mode was 30% too low."}, "notes": ["The force constants are from frozen waves at 8 distinct wavevectors, on a superlattice that is at least 11 Å across.", "The LO–TO splitting is from Born charges and ε∞ found by perturbation theory with r²SCAN.", "The sums over the modes are given whether or not the crystal survives to each temperature, and leave out anharmonicity and thermal expansion.", "An instability between the calculated wavevectors could be missed, as could a weak one to a uniform strain.", "The Debye temperature is that of a Debye spectrum with the same mean frequency, and can lie far from the usual one, which rests on the sound waves.", "The dispersion's lines are in the reciprocal axes of the conventional cell, and run from Γ up to the wave that doubles the primitive cell. A point with * is interpolated, which is least sure for the lowest branches, and can make a real mode imaginary. At ζ = 0 the longitudinal modes have their shift for that direction.", "Wavevectors q are in the reciprocal axes of the conventional cell.", "The remaining notes are on the crystal's structure and ground state.", "A real form can lie above another if it is made at high pressure or temperature. DFT can also misrank two forms, as r²SCAN puts rutile above anatase, and hcp Co above bcc.", "The gap in r²SCAN is typically 20 to 30% too narrow, by our tests."], "caution": "The crystal's structure or ground state is in some doubt; see the notes after the results.", "values": {"has_imaginary_modes": false, "highest_frequency_cm-1": 410, "optical_frequencies_at_gamma_cm-1": [161, 162, 164, 166, 182, 187, 222, 225, 237, 247, 256, 259, 259, 260, 265, 271, 276, 279, 287, 289, 298, 328, 334, 339, 344, 348, 353, 361, 362, 380, 406, 406, 407], "frequencies_at_zone_boundary_cm-1": {"q = (0, 1/2, 0)": [105, 108, 115, 122, 176, 177, 188, 193, 201, 201, 215, 215, 233, 239, 240, 244, 251, 274, 277, 282, 289, 290, 300, 321, 332, 334, 336, 338, 351, 353, 358, 365, 384, 403, 406, 410], "q = (0, 0, 1/2)": [109, 109, 114, 114, 183, 183, 186, 186, 196, 196, 208, 208, 246, 246, 254, 254, 267, 267, 274, 274, 295, 295, 297, 297, 327, 327, 340, 340, 353, 353, 359, 359, 394, 394, 408, 408], "q = (1/2, 0, 0)": [111, 111, 113, 113, 177, 177, 198, 198, 201, 201, 208, 208, 235, 235, 240, 240, 272, 272, 284, 284, 293, 293, 298, 298, 325, 325, 346, 346, 351, 351, 360, 360, 394, 394, 408, 408], "q = (1/2, 1/2, 0)": [140, 140, 158, 158, 173, 173, 188, 188, 193, 193, 201, 201, 229, 229, 244, 244, 258, 258, 282, 282, 295, 295, 304, 304, 330, 330, 348, 348, 353, 353, 356, 356, 398, 398, 409, 409], "q = (0, 1/2, 1/2)": [145, 145, 159, 159, 170, 170, 176, 176, 196, 196, 202, 202, 240, 240, 251, 251, 257, 257, 274, 274, 295, 295, 301, 301, 332, 332, 343, 343, 353, 353, 357, 357, 400, 400, 408, 408], "q = (1/2, 0, 1/2)": [153, 153, 153, 153, 169, 169, 169, 169, 198, 198, 198, 198, 256, 256, 256, 256, 262, 262, 262, 262, 299, 299, 299, 299, 336, 336, 336, 336, 355, 355, 355, 355, 403, 403, 403, 403], "q = (1/2, 1/2, 1/2)": [168, 168, 168, 168, 175, 175, 175, 175, 190, 190, 190, 190, 244, 244, 244, 244, 275, 275, 275, 275, 288, 288, 288, 288, 343, 343, 343, 343, 354, 354, 354, 354, 406, 406, 406, 406]}, "dispersion_cm-1": {"(ζ, 0, 0)": {"ζ = 0": [0, 0, 0, 161, 162, 164, 166, 182, 187, 222, 225, 239, 247, 259, 259, 260, 260, 271, 274, 276, 279, 289, 291, 298, 328, 334, 339, 344, 348, 353, 361, 374, 380, 406, 407, 408], "ζ = 1/4*": [59, 60, 104, 149, 151, 176, 178, 186, 192, 215, 217, 230, 233, 247, 248, 259, 265, 273, 279, 279, 285, 294, 296, 298, 323, 332, 342, 347, 349, 351, 360, 369, 385, 400, 407, 408], "ζ = 1/2": [111, 111, 113, 113, 177, 177, 198, 198, 201, 201, 208, 208, 235, 235, 240, 240, 272, 272, 284, 284, 293, 293, 298, 298, 325, 325, 346, 346, 351, 351, 360, 360, 394, 394, 408, 408]}, "(0, ζ, 0)": {"ζ = 0": [0, 0, 0, 162, 162, 164, 166, 182, 187, 222, 226, 237, 247, 256, 259, 259, 261, 265, 271, 277, 279, 287, 289, 309, 328, 336, 339, 344, 348, 353, 362, 372, 380, 406, 407, 407], "ζ = 1/4*": [59, 60, 105, 149, 156, 170, 181, 184, 187, 214, 222, 227, 242, 247, 249, 256, 259, 267, 277, 277, 283, 290, 295, 316, 330, 336, 336, 340, 351, 351, 361, 370, 382, 405, 406, 409], "ζ = 1/2": [105, 108, 115, 122, 176, 177, 188, 193, 201, 201, 215, 215, 233, 239, 240, 244, 251, 274, 277, 282, 289, 290, 300, 321, 332, 334, 336, 338, 351, 353, 358, 365, 384, 403, 406, 410]}, "(0, 0, ζ)": {"ζ = 0": [0, 0, 0, 161, 163, 164, 166, 182, 187, 222, 225, 237, 251, 256, 259, 260, 265, 270, 271, 276, 280, 287, 289, 298, 328, 334, 339, 344, 348, 361, 362, 363, 382, 406, 407, 407], "ζ = 1/4*": [59, 60, 104, 149, 154, 175, 175, 181, 194, 213, 217, 223, 246, 256, 257, 258, 262, 272, 273, 276, 286, 291, 294, 297, 330, 332, 334, 343, 351, 359, 359, 363, 385, 402, 407, 407], "ζ = 1/2": [109, 109, 114, 114, 183, 183, 186, 186, 196, 196, 208, 208, 246, 246, 254, 254, 267, 267, 274, 274, 295, 295, 297, 297, 327, 327, 340, 340, 353, 353, 359, 359, 394, 394, 408, 408]}}, "density_of_states": {"bin_width_cm-1": 25, "percent_of_modes": [0, 0, 0, 1, 2, 4, 7, 11, 6, 8, 11, 12, 3, 12, 10, 3, 8]}, "mean_frequency_cm-1": 268, "mean_frequency_by_element_cm-1": {"Co": 262, "As": 213, "S": 331}, "debye_temperature_of_the_mean_frequency_K": 515, "widest_gap_cm-1": 0, "zero_point_energy_meV_per_atom": 49.9, "vibrational_free_energy_meV_per_atom": {"50 K": 50, "100 K": 49, "200 K": 39, "298 K": 21, "600 K": -75, "1000 K": -260}, "vibrational_entropy_J_per_K_mol_atoms": {"50 K": 0.6, "100 K": 4.1, "200 K": 13.8, "298 K": 21.8, "600 K": 37.9, "1000 K": 50.3}, "isochoric_heat_capacity_J_per_K_mol_atoms": {"50 K": 2.0, "100 K": 9.1, "200 K": 18.3, "298 K": 21.5, "600 K": 24.0, "1000 K": 24.6}, "isochoric_specific_heat_at_298_K_J_per_g_K": 0.389, "mean_on_site_force_constant_N_per_m": {"Co": 254, "As": 221, "S": 217}, "rms_displacement_along_one_axis_at_298_K_Å": {"Co": 0.054, "As": 0.057, "S": 0.059}, "rms_displacement_along_one_axis_at_0_K_Å": {"Co": 0.035, "As": 0.034, "S": 0.042}, "rms_displacement_by_axis_at_298_K_Å": {"Co": {"a": 0.054, "b": 0.053, "c": 0.054}, "As": {"a": 0.057, "b": 0.057, "c": 0.057}, "S": {"a": 0.058, "b": 0.059, "c": 0.059}}}, "measured": ["Measured: heat capacity 67.2 J/(mol K), or 22.4 J/(K·mol of atoms) (cobaltite, 288 to 372 K).", "Measured: heat capacity 68.7 J/(mol K) (cobaltite).", "Measured: heat capacity 68.7 J/(mol K) (283 to 373 K, mean over range)."], "structure": {"cell": {"a": 5.561, "b": 5.567, "c": 5.556}, "sites": [["Co", "4a", 0.0051, 0.2408, 0], ["As", "4a", 0.1198, 0.6305, 0.1178], ["S", "4a", 0.1175, 0.1307, 0.3808]], "relaxed_in": "r²SCAN", "starting_structure": "a measured one from the Crystallography Open Database"}, "ground_state": {"method": "r²SCAN", "program": "dft", "energy_above_hull_meV_per_atom": 6, "magnetic_order": "none"}, "notes_on_the_results": {"notes": ["The optical frequencies at Γ are without the shift of the longitudinal modes, which takes none above the highest.", "The zone's boundary is listed only where a wave doubles the cell. The softest mode there has 63% of its kinetic energy on As and 28% on Co, and moves the atoms mostly along c. As moves furthest.", "The spectrum has no gap wider than 6 cm⁻¹.", "The remaining notes are on the crystal's structure and ground state.", "The crystal lies 6 meV per atom above another structure of this formula, one from the Materials Project in space group Pmn2_1."]}, "run_times": {"this_property": ["r²SCAN single point, 19 runs (12 atoms, 128 k-points): 23 to 44 s each on 4 vCPUs (AMD EPYC), summing to 12 min.", "r²SCAN single point, 63 runs (24 atoms): from 21 s to 53 s (both of those: 64 k-points) on 16 vCPUs (AMD EPYC), summing to 29 min.", "r²SCAN DFPT permittivity and Born charges with their ground state (12 atoms, 128 k-points, further k-points of its own for the field's response): 37 s on 16 vCPUs (AMD EPYC).", "phonopy, phonon spectrum and thermal properties from given force constants (12 atoms): 3 s on 4 vCPUs (AMD EPYC).", "phonopy, phonon density of states from given force constants (12 atoms): 2 s on 4 vCPUs (AMD EPYC).", "phonopy, phonon dispersion from given force constants (12 atoms): 2 s on 4 vCPUs (AMD EPYC).", "Together these used 8.7 vCPU-hours."]}}